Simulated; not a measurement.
{"formula": "Sc2HfZr4Ti", "space_group": "P4/mmm", "property": "magnetocrystalline anisotropy and orbital moments", "method": {"name": "r²SCAN with spin–orbit coupling, in the projected form, by second variation, summed by tetrahedra", "program": "dft", "known_error": "On 20 ferromagnetic metals in our tests, given their measured structures and orders, it had the measured easy direction for 16 and the anisotropy constant within a factor of two for 10, but another order can reverse its sign. r²SCAN has no unique form for spins that can tilt. On 60 random magnets with small cells, in the DFT code but with smearing, older PAW data and coarser k-meshes, the spin–orbit part in its multicollinear form, which we trust less, differed from the projected form's by a median of 21%, and had the other sign for 6. In the projected form, second variation came within 10% of self-consistent runs for 56 of the 58 of those that had both."}, "notes": ["In the calculated order, spins are opposed in half of the Ti–Ti pairs at 4.50 Å and in all at 6.37 Å. The real crystal's pattern can be another.", "With so heavy an element, second variation can be a third off a self-consistent result.", "The anisotropy is for 0 K, and includes the dipolar energy. We haven't tested the orbital moments against measurements.", "The remaining notes are on the crystal's structure and ground state.", "r²SCAN can give a metal moments that are too large, or that the real one lacks, and can choose the wrong order."], "caution": "The crystal's structure or ground state is in some doubt; see the notes after the results.", "values": {"anisotropy_constant_MJ_per_m3": 0.41, "anisotropy_energy_meV_per_magnetic_atom": 0.46, "easy_axis": "b", "hard_axis": "c", "direction_is_clear_of_the_k_point_error": true, "orbital_moments_μB": {"spins along b": {"Zr": -0.003, "Ti": -0.022}, "spins along a": {"Zr": -0.021, "Ti": -0.025}}}, "structure": {"cell": {"a": 4.503, "c": 8.957}, "sites": [["Sc", "1a", 0, 0, 0], ["Sc", "1d", 0.5, 0.5, 0.5], ["Hf", "1b", 0, 0, 0.5], ["Zr", "4i", 0, 0.5, 0.2482], ["Ti", "1c", 0.5, 0.5, 0]], "relaxed_in": "r²SCAN", "starting_structure": "a calculated one from the Alexandria database"}, "ground_state": {"method": "r²SCAN", "program": "dft", "energy_above_hull_meV_per_atom": 109, "magnetic_order": "antiferromagnetic"}, "notes_on_the_results": {"notes": ["Spin–orbit coupling is added to the collinear state by second variation. In r²SCAN the spin moments within atomic spheres are Zr ±0.25 and 0.00; Ti ±1.15 μB.", "The easiest direction is b. Spins along a cost 0.46 meV per magnetic atom more, and along c, the hardest, 0.69. The barrier between the first two is K = 0.41 MJ/m³, to within about 0.11 from the k-points and how they are summed. The order has less symmetry than the crystal, and this is for the domain whose spins are reversed by the shortest step along b and kept by that along a.", "In meV per magnetic atom, the energy along a less that along b is made of +0.219 from spin–orbit coupling in second variation with smearing, +0.243 from removing the smearing and −0.002 from the dipolar fields between the atoms (without a sample's shape). Half the change in each element's spin–orbit energy is Sc −0.037, Hf +0.176, Zr +0.067, Ti −0.010. That splits what two elements cause together equally between them, and would add up to the first part if second order were exact. The shares leave out what removing the smearing adds, so they are at best a rough guide to which element causes the anisotropy.", "Orbital moments are means over a site's atoms, projected on orthogonalised (Löwdin) atomic orbitals, in second variation, and positive where parallel to the atom's spin.", "The dipolar part is summed over the spin density of the run without spin–orbit coupling. It leaves out each atom's field on itself, taking an atom to be all the points that lie nearest to it.", "In its projected form, r²SCAN sees the spin density only along the direction that is being tested, so a tilt of the spins away from that direction has no exchange field.", "The finest k-mesh has 3,456 points. The directions' energies are summed on it by tetrahedra, which have no smearing but converge more slowly with the k-mesh. The density, the spin and orbital moments and the elements' shares have a Gaussian smearing of 0.1 eV. The PAW data and the cutoff, of 396 eV, are the defaults of the DFT code.", "The remaining notes are on the crystal's structure and ground state.", "In its magnetic order, a distortion shifts atoms by up to 0.02 Å, which is averaged out in the structure that is given."]}, "run_times": {"this_property": ["r²SCAN single point (16 atoms, 128 k-points, spin-polarised): 46 s on 8 vCPUs (Intel Xeon).", "NumPy and SciPy, dipolar sum over the spin density: 6 s on 8 vCPUs (Intel Xeon).", "r²SCAN single point with force-theorem magnetic anisotropy, continued from the converged state, 2 runs (16 atoms, 128 k-points, spin-polarised): 5.9 min (1,024-point k-mesh for the non-self-consistent bands) and 12 min (3,456-point k-mesh for the non-self-consistent bands) on 8 vCPUs (Intel Xeon).", "Together these used 2.5 vCPU-hours."]}}